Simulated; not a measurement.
{"formula": "MnCrV4O12", "space_group": "P1", "property": "magnetic ordering temperature, exchange couplings and magnons", "method": {"name": "r²SCAN+U (U = 1.7 eV on Mn, 1 eV on Cr and 1 eV on V) fit to collinear orders' energies, with a classical Monte Carlo", "program": "The DFT code and UppASD 6.0.2", "known_error": "On oxides and fluorides with a U it was mostly too low, and came within a quarter of the measured ordering temperature for 7 of 9 in our first test but only 1 of 11 in a second, where it gave 0.1 to 2 times the measured one, and it was far too high for a ferromagnetic iodide."}, "notes": ["The couplings are from the energies of collinear orders, with the relaxed crystal held. 23 runs were made, in cells of up to 72 atoms. The k-meshes have 20 to 40 points.", "The magnons are from linear spin-wave theory without anisotropy.", "The Curie–Weiss temperature is much rougher than an ordering temperature, and can have the wrong sign where couplings compete.", "A coupling's neighbours are the number of such pairs that an atom of its first site has, on average.", "With a U the couplings and magnons may still be too strong. Classical spins order too low, which can hide that in the temperature.", "An element's sites are numbered as they come in the structure.", "The remaining notes are on the crystal's structure and ground state.", "In our tests on oxides, the gap in r²SCAN with a U missed measured ones by 0.5 eV on average, and was about as often too wide as too narrow.", "r²SCAN+U can choose the wrong magnetic order, or give one to a crystal that really has none.", "With a U, an order of the d orbitals can distort a crystal far more than it really does."], "caution": "The crystal's structure or ground state is in some doubt; see the notes after the results.", "structure": {"cell": {"a": 5.746, "b": 6.678, "c": 6.763, "alpha": 83.78, "beta": 75.41, "gamma": 74.63}, "sites": [["Mn", "1a", 0, 0, 0], ["Cr", "1a", 0.496, 0.8293, 0.1708], ["V", "1a", 0.4803, 0.3041, 0.2961], ["V", "1a", 0.4895, 0.7136, 0.6928], ["V", "1a", 0.9824, 0.5261, 0.8861], ["V", "1a", 0.9934, 0.1184, 0.4721], ["O", "1a", 0.1262, 0.9465, 0.2836], ["O", "1a", 0.1848, 0.2931, 0.4412], ["O", "1a", 0.2741, 0.5454, 0.7493], ["O", "1a", 0.3955, 0.8718, 0.9062], ["O", "1a", 0.4633, 0.5416, 0.1888], ["O", "1a", 0.537, 0.823, 0.4516], ["O", "1a", 0.5754, 0.1137, 0.1258], ["O", "1a", 0.6876, 0.2509, 0.4582], ["O", "1a", 0.7888, 0.5445, 0.7243], ["O", "1a", 0.854, 0.7321, 0.05], ["O", "1a", 0.9905, 0.9956, 0.6956], ["O", "1a", 0.9994, 0.3006, 0.0223]], "relaxed_in": "r²SCAN+U (U = 1.7 eV on Mn, 1 eV on Cr and 1 eV on V)", "starting_structure": "a calculated one from the Alexandria database"}, "values": {"neel_temperature_K": 63, "mean_field_temperature_K": 160, "curie_weiss_temperature_K": 63, "model_keeps_the_order": true, "magnon_bandwidth_meV": 123, "fastest_magnon_speed_km_per_s": 1.3, "slowest_magnon_speed_km_per_s": 0.46, "mean_spins_with_what_they_induce_μB": {"Mn": 5.0, "Cr": 3.0, "V2": 1.0}, "chief_couplings": [{"pair": "Mn–Cr", "distance_Å": 3.23, "neighbours": 1, "spins": "parallel", "J_meV": 3.6}, {"pair": "Mn–Cr", "distance_Å": 3.29, "neighbours": 1, "spins": "parallel", "J_meV": 4.7}, {"pair": "Mn–Cr", "distance_Å": 5.62, "neighbours": 1, "spins": "opposed", "J_meV": 0.7}, {"pair": "Mn–Cr", "distance_Å": 5.7, "neighbours": 1, "spins": "parallel", "J_meV": 0.44}, {"pair": "Mn–V2", "distance_Å": 3.31, "neighbours": 1, "spins": "parallel", "J_meV": 6.8}, {"pair": "Mn–V2", "distance_Å": 4.85, "neighbours": 1, "spins": "parallel", "J_meV": 1.4}, {"pair": "Mn–V2", "distance_Å": 5.4, "neighbours": 1, "spins": "opposed", "J_meV": -1.0}, {"pair": "Mn–V2", "distance_Å": 5.95, "neighbours": 1, "spins": "parallel", "J_meV": 0.6}, {"pair": "Mn–V2", "distance_Å": 6.08, "neighbours": 1, "spins": "opposed", "J_meV": -0.8}, {"pair": "Cr–V2", "distance_Å": 3.42, "neighbours": 1, "spins": "parallel", "J_meV": 26.6}, {"pair": "Cr–V2", "distance_Å": 3.52, "neighbours": 1, "spins": "parallel", "J_meV": 7.7}, {"pair": "Cr–V2", "distance_Å": 5.7, "neighbours": 1, "spins": "parallel", "J_meV": 0.9}, {"pair": "V2–V2", "distance_Å": 5.75, "neighbours": 2, "spins": "parallel", "J_meV": 1.8}]}, "ground_state": {"method": "r²SCAN+U", "program": "dft", "energy_above_hull_meV_per_atom": 46, "magnetic_order": "antiferromagnetic"}, "notes_on_the_results": {"notes": ["They are fitted to E = −Σ J e·e over pairs of unit vectors, so a positive J favours parallel spins. There are 16 couplings, out to 6.1 Å, which take in those of longer bonds. Of the couplings, 3 are too small to tell from none, and taken as none. The fit misses the energies by 0.24 meV per spin, where those energies span 32 meV per spin.", "All of one atom's couplings add up to: Mn +18.7, Cr +43.3, V2 +49.6 meV. In such a sum each counts as positive where it favours this order. In the model, parallel spins lie 0.77 meV per spin above this order, with the structure held.", "In the model this order is stable against every small turn, so no spiral, canting or other order lies lower.", "With the same couplings, quantum spins that all had one S would have mean-field and Curie–Weiss temperatures (S + 1)/S times as large as these classical ones. But the model's moments differ in size, and if the real spins do too, no such factor holds.", "The remaining notes are on the crystal's structure and ground state.", "The crystal's relaxation began in space group C2 with 18 atoms in the primitive cell, and didn't keep that symmetry.", "Against the structure on which the magnetic orders were first compared, the lowest one's relaxation strains the crystal by up to 1.3% and shifts atoms by up to 0.09 Å."]}, "run_times": {"this_property": ["r²SCAN+U single point, 23 runs (spin-polarised): from 49 s (36 atoms, 40 k-points) to 2.6 min (72 atoms, 24 k-points) on 16 vCPUs (AMD EPYC), summing to 39 min.", "UppASD, classical Heisenberg Monte Carlo temperature scan with the model's ground state and spin waves (6 spins and 26 couplings per cell, supercells of some thousands of spins): 43 s on 16 vCPUs (AMD EPYC).", "Together these used 11 vCPU-hours."]}}